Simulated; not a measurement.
{"formula": "Y3MnPt12", "space_group": "P4/mmm", "property": "Bader charges", "method": {"name": "r²SCAN, with Bader's analysis of the density", "program": "our DFT code", "known_error": "In our tests on over 100 crystals, our DFT code's and VASP's mean charges of an element differed by 0.01 e in the median, and by about 0.3 e at most, in perchlorates, where our DFT code's match a calculation with all the electrons."}, "notes": ["Sites are numbered by element in the order of the structure's list, and are given only where an element's atoms differ by 0.05 e or more.", "A Bader charge is not an oxidation state: in a salt it's usually smaller, and in an alloy it also counts how the atoms share the space.", "Our own script averages the atoms' charges, and gives any maximum of the density on a bond between two like atoms of a non-metal or metalloid to those atoms.", "Electrons between the atoms, as in an electride, count as an atom's unless the density has a maximum there.", "The values leave out spin–orbit coupling.", "The remaining notes are on the crystal's structure and ground state.", "r²SCAN can give a metal moments that are too large, or that the real one lacks, and can choose the wrong order."], "structure": {"cell": {"a": 4.058, "c": 16.182}, "sites": [["Y", "1a", 0, 0, 0], ["Y", "2g", 0, 0, 0.2557], ["Mn", "1b", 0, 0, 0.5], ["Pt", "1c", 0.5, 0.5, 0], ["Pt", "1d", 0.5, 0.5, 0.5], ["Pt", "2h", 0.5, 0.5, 0.2562], ["Pt", "4i", 0, 0.5, 0.128], ["Pt", "4i", 0, 0.5, 0.3849]], "relaxed_in": "r²SCAN", "starting_structure": "a calculated one from the Alexandria database"}, "values": {"mean_charges_e": {"Y": 1.8, "Mn": 1.12, "Pt": -0.54}, "charges_of_unlike_sites_e": {"Pt1": -0.62, "Pt2": -0.32, "Pt3": -0.62, "Pt4": -0.59, "Pt5": -0.49}, "mean_basin_volumes_Å3": {"Y": 12.1, "Mn": 9.8, "Pt": 18.4}}, "ground_state": {"method": "r²SCAN", "program": "our DFT code", "energy_above_hull_meV_per_atom": 16, "magnetic_order": "antiferromagnetic"}, "run_times": {"this_property": ["Our DFT code, r²SCAN single point with Bader charges (32 atoms, 392 k-points, spin-polarised): 6.9 min on 16 vCPUs (Intel Xeon)."]}}